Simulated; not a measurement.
{"formula": "Y3FeGe3", "space_group": "C2/m", "property": "orbital make-up of the electronic states", "method": {"name": "r²SCAN, with Löwdin's projections of the states", "program": "our DFT code", "known_error": "In our tests on 61 crystals, our DFT code and VASP agreed within 0.05 eV on a centre and 1 point on a share nine times in ten, but another choice of orbitals often changes a share by 10 to 60% of itself, and typically moves a centre by 0.1 eV, or by 0.3 for an early metal's d and 0.7 for a metal's p."}, "notes": ["Our DFT code projects the states on free atoms' orbitals, made orthogonal by Löwdin's method, and our own script averages over energy, so counts and shares are approximate.", "A shell's centre is the mean energy of the middle 80% of its filled states, over all its element's atoms, and its marks are the means around their 10% and 90% points. Its count includes its share of the bonds, so a formally empty shell has one too.", "Energies are from the Fermi level, and states are counted down to −12 eV, or −17 for Y 4d, Ge 4s and Ge 4p. A shell may have gaps between its marks, so its centre is a mean and needn't be a level. Weight in a distant band can pull a mark far out, and the centre too.", "Densities of states are of both spins, and are converged to about 5%, except beside narrow peaks and in dips. Those at the Fermi level are averaged over about 0.1 eV, so beside a steep edge they take in its tail.", "The rest of the states lies in shells that aren't named, such as most elements' outer s, or in no orbital, as between the atoms. Most metals' empty p shells aren't projected on, so their neighbours' counts and shares take in part of that weight.", "The d shell of Y is wide enough to take in part of the neighbours' states, so its weight in the filled states and at the Fermi level can be too high.", "The remaining notes are on the crystal's structure and ground state.", "r²SCAN puts the magnetic metals Cr, Fe and Co too low in energy beside many of their compounds, so one that has been made can seem unstable, most of all where that element is among its competing phases.", "r²SCAN can give a metal moments that are too large, or that the real one lacks, and can choose the wrong order."], "caution": "The crystal's structure or ground state is in some doubt; see the notes after the results.", "structure": {"cell": {"a": 10.733, "b": 4.234, "c": 13.891, "beta": 110.6}, "sites": [["Y", "4i", 0.025, 0, 0.3795], ["Y", "4i", 0.0978, 0, 0.9206], ["Y", "4i", 0.2455, 0, 0.2275], ["Fe", "4i", 0.2581, 0, 0.5913], ["Ge", "4i", 0.358, 0, 0.4536], ["Ge", "4i", 0.3744, 0, 0.9244], ["Ge", "4i", 0.4555, 0, 0.7607]], "relaxed_in": "r²SCAN", "starting_structure": "a calculated one from the Alexandria database"}, "values": {"filled_shells": {"Y 4d": {"electrons_per_atom": 2.1, "centre_eV": -2.08, "lower_mark_eV": -7.1, "upper_mark_eV": -0.2}, "Fe 3d": {"electrons_per_atom": 6.7, "centre_eV": -2.53, "lower_mark_eV": -4.0, "upper_mark_eV": -0.6}, "Ge 4s": {"electrons_per_atom": 1.4, "centre_eV": -8.73, "lower_mark_eV": -10.2, "upper_mark_eV": -5.5}, "Ge 4p": {"electrons_per_atom": 3.1, "centre_eV": -2.64, "lower_mark_eV": -5.1, "upper_mark_eV": -1.0}}, "states_at_the_fermi_level_per_eV_per_atom": 0.42, "mean_states_per_eV_per_atom_in_ranges_from_the_fermi_level": {"−1.5 to 0 eV": 0.63, "−0.3 to 0 eV": 0.71, "0 to 0.3 eV": 0.34, "0 to 1.5 eV": 0.52}, "shares_at_the_fermi_level_percent": {"Y 4d": 54, "Fe 3d": 24, "Ge 4p": 15, "Ge 4s": 1, "the rest": 6}, "states_at_the_fermi_level_per_eV_per_atom_of_its_element": {"Y 4d": 0.53, "Fe 3d": 0.69, "Ge 4s": 0.01, "Ge 4p": 0.15}}, "ground_state": {"method": "r²SCAN", "program": "our DFT code", "energy_above_hull_meV_per_atom": 38, "magnetic_order": "antiferromagnetic"}, "notes_on_the_results": {"notes": ["Within 1.5 eV of the Fermi level the density of states, per eV and atom and averaged over about 0.1 eV, is highest (0.78) at −0.20 eV. Within 1.5 eV of the Fermi level it is lowest (0.31) at +0.10 eV.", "The remaining notes are on the crystal's structure and ground state.", "In its magnetic order, a distortion shifts atoms by up to 0.03 Å, which is averaged out in the structure that is given."]}, "run_times": {"this_property": ["Our DFT code, r²SCAN single point with density of states (28 atoms, 105 k-points, 540-point k-mesh for the density of states, spin-polarised): 11 min on 16 vCPUs (AMD EPYC)."]}}